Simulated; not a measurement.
{"material": "amorphous SiO₂/largely crystalline HfO₂ with an oxide layer of In, at 3.6×10¹⁴ cations/cm²", "family": "thinner and thicker dipole layers between amorphous silica and largely crystalline hafnia", "design": {"dopant": "In", "codopant": null, "share": 50, "cations": 4}, "added_cations_1e14_per_cm2": {"In": 3.63}, "method": "Learned potentials made this structure. NEP89 quenched the two films, and PET-MAD relaxed them, and then, with every mass set to 25 u, melted the middle of the stack at 5000 K, held it at 3200 K for 4.5 ps, cooled it to 1400 K in 9 ps and then to 100 K, and relaxed it. r²SCAN at 500 eV (PAW, Γ point, dipole correction) then relaxed it for up to 12 steps, towards 0.12 eV/Å. Atoms tagged 0 stayed where the potentials put them, and those tagged 2 moved as one body. The undoped stacks' and crystalline oxides' values were calculated beforehand in the DFT code, with the same PAW files. A threshold shift is the vacuum step of a blank, which is the same stack with a layer of HfO₂, less this stack's. The blank's layer has as many cations as this one. What HSE06 adds to the blank is taken from a blank with eight. No cell was tested for whether bonds still join the silica to the hafnia.", "check_against_measurements": "At this dose the method failed its check. With La, Al and Y, mean shifts from the blank were 0.165 V off, where predicting no shift gives 0.166, though the three came out in the measured order. From the stack with no layer, which wasn't the check's zero, they were 0.05 V off. The measured values were interpolated or scaled from other doses, and the other elements and quantities are unchecked at this one. No measured shift was compared for In.", "limits": "There is no silicon channel, gate metal or fixed charge, and the layer was put at the interface by hand. The potentials have no explicit long-range electrostatics. PET-MAD's energies favour large dipoles more than r²SCAN's do, so it probably exaggerates differences between layers. The slab's free faces can set its gap. The melt's height is fixed by an assumed volume for each oxide, which the added thickness mostly repeats.", "note": "This is one small glass. Its step scatters from glass to glass by 0.6 to 1.2 V, depending on the layer, so only the mean of many is a prediction. A state's shares are as the DFT code divides it among the atoms, and another division would give other shares.", "zero_of_the_shifts": "The blank only adds HfO₂ to HfO₂, which should shift nothing, yet its vacuum step lies 0.21 ± 0.05 V from that of the stack with no layer, for an unknown cause. So the zero of these shifts is unsure by about that much, and those from the blank were mostly more negative than the measured ones. This layer's mean shift is negative from the blank and positive from the stack with no layer, so the calculation doesn't show which way it moves a threshold.", "threshold_shift_of_all_cells_V": {"mean": -0.152, "standard_error": 0.062, "cells": 127, "mean_from_the_stack_with_no_layer": 0.06}, "r2SCAN": {"vacuum_step_hafnia_less_silica_eV": -2.289, "slab_gap_eV": 3.516, "highest_filled_state_shares": {"O": 0.95, "Si": 0.01, "Hf": 0.01, "In": 0.03}, "lowest_empty_state_shares": {"O": 0.58, "Si": 0.04, "Hf": 0.06, "In": 0.32}, "threshold_shift_V": 0.587, "largest_force_left_eV_per_angstrom": 0.085, "dopants": {"In": {"effective_coordination_number": 3.92, "oxygen_bond_angstrom": 2.086, "share_of_its_oxygens_on_Si": 0.53, "share_of_its_oxygens_on_Hf": 0.4}}, "Si_O_Si_bridges": 44, "oxygens_on_one_Si": 9, "O_O_bonds": 0}, "structure_from_the_learned_potentials": {"cell_angstrom": [10.5, 10.5, 28.0], "elements": "O Si Si O O Si Si O O Si O O Si O O O O O Si O O O O O O O O O Si O O Si O O O Si Si O O O Si O O O Si O O Si O O Si Si Si O Si O O O O Si O O Si Si Si O Si Si O O O O O O Hf O Hf Hf O O O O Hf Hf O Hf O O O O O O Hf Hf O O Hf Hf O O Hf O O Hf Hf O O O O Hf Hf O O Hf O O Hf O O O O O Hf O O Hf O Hf O Hf O O O O Hf O O O Hf O O O O Hf In In O In O O In O O O", "tags": "0111010000010110100011110101010100000000111101111010001110010101110110011122112221212211122212112211221222211112112111221212121112222212112211211111111111", "positions_angstrom": [[0.079, 10.281, 7.772], [7.469, 2.984, 11.75], [7.21, 5.785, 10.911], [1.129, 3.384, 9.92], [1.404, 2.57, 7.568], [6.641, 3.386, 9.17], [5.028, 10.358, 7.136], [2.867, 2.865, 5.458], [10.083, 4.404, 7.792], [9.795, 4.608, 6.18], [2.537, 8.238, 8.54], [7.717, 2.662, 10.183], [1.362, 2.436, 5.947], [9.413, 9.414, 11.753], [4.671, 0.432, 11.044], [9.0, 10.304, 5.613], [8.189, 7.089, 10.882], [5.268, 10.115, 8.715], [1.043, 3.939, 8.368], [8.203, 4.44, 5.829], [8.727, 9.107, 9.253], [5.824, 6.257, 11.561], [1.126, 1.027, 11.666], [0.923, 9.32, 10.122], [4.459, 1.349, 6.833], [4.096, 8.457, 14.268], [0.972, 0.906, 5.556], [4.476, 8.226, 10.503], [0.024, 10.211, 6.134], [3.212, 2.589, 11.386], [4.045, 9.175, 6.603], [4.697, 2.057, 11.043], [6.815, 3.069, 7.612], [0.403, 8.743, 5.613], [2.076, 5.134, 7.973], [9.358, 0.05, 8.824], [3.682, 5.298, 8.195], [0.218, 3.483, 5.42], [10.279, 6.094, 5.73], [7.656, 1.917, 5.493], [4.338, 6.644, 10.987], [0.464, 5.776, 14.001], [7.84, 4.618, 11.922], [0.938, 3.512, 12.497], [0.621, 7.326, 6.353], [4.019, 5.602, 9.751], [5.91, 2.541, 12.087], [5.279, 9.624, 10.279], [6.773, 9.371, 10.925], [2.228, 7.192, 6.143], [2.5, 8.75, 14.517], [4.264, 2.882, 6.304], [7.805, 0.562, 6.358], [8.265, 0.832, 7.903], [0.148, 10.364, 11.082], [5.218, 2.748, 9.66], [6.887, 4.987, 9.511], [6.435, 10.212, 6.354], [4.238, 3.925, 7.561], [0.971, 6.186, 15.515], [4.31, 6.599, 7.441], [0.916, 6.763, 10.353], [3.308, 7.849, 7.152], [1.566, 2.609, 11.322], [1.094, 7.921, 9.246], [9.768, 0.868, 10.112], [7.058, 3.302, 6.041], [8.26, 8.732, 10.76], [3.336, 6.372, 12.178], [5.545, 3.432, 5.424], [0.199, 7.421, 7.938], [8.368, 2.332, 12.914], [7.232, 1.87, 16.747], [7.01, 7.365, 18.54], [4.181, 3.777, 21.054], [0.299, 3.78, 22.529], [5.707, 8.998, 18.487], [5.857, 5.591, 18.484], [5.596, 5.532, 20.572], [3.067, 5.526, 20.766], [2.741, 0.275, 22.577], [2.032, 2.172, 16.886], [6.844, 2.026, 22.155], [0.666, 5.633, 18.423], [8.318, 5.527, 20.767], [6.845, 9.025, 22.155], [1.685, 0.106, 18.33], [6.458, 0.123, 14.389], [5.58, 3.668, 14.57], [7.99, 7.275, 22.579], [5.55, 3.78, 22.527], [5.594, 2.03, 20.569], [3.272, 3.814, 17.25], [1.596, 9.024, 22.156], [10.153, 6.259, 16.532], [4.492, 2.086, 16.915], [1.595, 5.526, 22.157], [4.182, 7.277, 21.056], [2.401, 10.102, 15.421], [1.851, 7.525, 15.441], [1.595, 2.026, 22.155], [0.3, 0.279, 22.528], [8.543, 3.851, 15.159], [9.432, 3.777, 21.055], [9.432, 7.278, 21.055], [0.299, 7.281, 22.531], [0.345, 2.03, 20.571], [9.729, 0.279, 18.986], [4.434, 3.784, 18.935], [5.794, 8.991, 15.123], [8.372, 7.41, 17.066], [3.068, 9.026, 20.767], [6.969, 7.275, 15.176], [8.407, 3.57, 17.187], [7.991, 0.275, 22.578], [1.789, 3.901, 18.698], [8.477, 0.25, 17.41], [7.531, 5.469, 17.028], [2.74, 7.273, 22.579], [3.067, 2.028, 20.766], [9.63, 7.209, 18.878], [8.317, 9.027, 20.767], [3.206, 0.438, 17.028], [2.741, 3.776, 22.58], [7.218, 9.176, 16.807], [9.431, 0.277, 21.054], [4.589, 7.28, 18.953], [5.805, 1.972, 18.46], [6.937, 3.662, 18.615], [4.18, 0.277, 21.054], [5.549, 0.281, 22.528], [0.346, 5.531, 20.572], [8.317, 2.028, 20.765], [5.549, 7.28, 22.53], [0.557, 8.905, 18.513], [0.346, 9.03, 20.571], [1.781, 5.083, 16.422], [1.602, 8.743, 13.175], [6.846, 5.526, 22.156], [5.596, 9.03, 20.572], [6.979, 0.274, 18.765], [9.748, 3.884, 18.71], [7.991, 3.776, 22.579], [0.67, 2.059, 18.404], [6.811, 2.096, 14.526], [9.847, 3.861, 13.621], [4.392, 0.296, 18.903], [1.4, 6.893, 12.314], [9.722, 9.083, 16.978], [9.736, 1.902, 17.006], [6.249, 5.382, 15.192], [4.762, 5.268, 16.82], [4.678, 9.424, 16.762], [1.694, 7.311, 18.433]]}, "structure_after_r2SCAN": {"cell_angstrom": [10.5, 10.5, 28.0], "elements": "O Si Si O O Si Si O O Si O O Si O O O O O Si O O O O O O O O O Si O O Si O O O Si Si O O O Si O O O Si O O Si O O Si Si Si O Si O O O O Si O O Si Si Si O Si Si O O O O O O Hf O Hf Hf O O O O Hf Hf O Hf O O O O O O Hf Hf O O Hf Hf O O Hf O O Hf Hf O O O O Hf Hf O O Hf O O Hf O O O O O Hf O O Hf O Hf O Hf O O O O Hf O O O Hf O O O O Hf In In O In O O In O O O", "tags": "0111010000010110100011110101010100000000111101111010001110010101110110011122112221212211122212112211221222211112112111221212121112222212112211211111111111", "positions_angstrom": [[0.079, 10.281, 7.772], [7.451, 3.009, 11.661], [7.113, 5.814, 10.846], [1.094, 3.426, 9.922], [1.404, 2.57, 7.568], [6.572, 3.381, 9.141], [5.028, 10.358, 7.136], [2.867, 2.865, 5.458], [10.083, 4.404, 7.792], [9.795, 4.608, 6.18], [2.537, 8.238, 8.54], [7.683, 2.656, 10.117], [1.362, 2.436, 5.947], [9.36, 9.307, 11.741], [4.632, 0.48, 11.041], [9.0, 10.304, 5.613], [8.066, 7.11, 10.782], [5.268, 10.115, 8.715], [1.043, 3.939, 8.368], [8.203, 4.44, 5.829], [8.675, 9.102, 9.195], [5.745, 6.238, 11.596], [1.119, 1.103, 11.644], [0.914, 9.271, 10.109], [4.459, 1.349, 6.833], [3.638, 9.106, 13.82], [0.972, 0.906, 5.556], [4.491, 8.266, 10.487], [0.024, 10.211, 6.134], [3.162, 2.669, 11.406], [4.045, 9.175, 6.603], [4.614, 2.106, 11.007], [6.815, 3.069, 7.612], [0.403, 8.743, 5.613], [2.076, 5.134, 7.973], [9.358, 0.05, 8.824], [3.682, 5.298, 8.195], [0.218, 3.483, 5.42], [10.279, 6.094, 5.73], [7.656, 1.917, 5.493], [4.28, 6.706, 10.98], [0.173, 6.163, 13.661], [7.842, 4.657, 11.799], [0.829, 3.579, 12.51], [0.621, 7.326, 6.353], [3.965, 5.637, 9.77], [5.853, 2.687, 11.993], [5.268, 9.676, 10.276], [6.752, 9.443, 10.93], [2.228, 7.192, 6.143], [2.064, 9.412, 14.07], [4.264, 2.882, 6.304], [7.805, 0.562, 6.358], [8.265, 0.832, 7.903], [0.233, 10.253, 11.232], [5.156, 2.72, 9.604], [6.751, 4.988, 9.48], [6.435, 10.212, 6.354], [4.238, 3.925, 7.561], [0.579, 6.759, 15.128], [4.31, 6.599, 7.441], [0.913, 6.709, 10.262], [3.308, 7.849, 7.152], [1.496, 2.675, 11.34], [1.089, 7.919, 9.209], [9.778, 0.736, 10.189], [7.058, 3.302, 6.041], [8.215, 8.754, 10.703], [3.247, 6.622, 12.189], [5.545, 3.432, 5.424], [0.199, 7.421, 7.938], [8.252, 2.454, 12.929], [6.85, 2.495, 16.377], [6.627, 7.988, 18.137], [3.796, 4.413, 20.637], [-0.086, 4.415, 22.111], [5.307, 9.615, 18.067], [5.476, 6.214, 18.057], [5.211, 6.168, 20.154], [2.682, 6.162, 20.349], [2.356, 0.911, 22.159], [1.651, 2.805, 16.472], [6.459, 2.662, 21.737], [0.306, 6.271, 18.026], [7.933, 6.163, 20.349], [6.46, 9.661, 21.737], [1.292, 0.733, 17.9], [5.961, 0.704, 14.106], [5.166, 4.253, 14.196], [7.605, 7.911, 22.161], [5.165, 4.416, 22.109], [5.209, 2.665, 20.152], [2.913, 4.436, 16.83], [1.211, 9.66, 21.738], [9.771, 6.875, 16.129], [4.121, 2.687, 16.484], [1.21, 6.161, 21.739], [3.797, 7.913, 20.638], [1.928, 10.726, 14.998], [1.392, 8.127, 14.889], [1.21, 2.662, 21.737], [-0.086, 0.915, 22.11], [8.206, 4.496, 14.79], [9.048, 4.412, 20.637], [9.046, 7.914, 20.637], [-0.086, 7.917, 22.113], [-0.04, 2.666, 20.153], [9.334, 0.899, 18.567], [4.054, 4.405, 18.514], [5.35, 9.544, 14.729], [7.963, 8.03, 16.645], [2.683, 9.662, 20.349], [6.578, 7.875, 14.774], [8.033, 4.21, 16.789], [7.606, 0.911, 22.16], [1.422, 4.525, 18.294], [8.081, 0.862, 17.003], [7.137, 6.094, 16.621], [2.355, 7.909, 22.162], [2.682, 2.664, 20.348], [9.25, 7.847, 18.466], [7.932, 9.663, 20.349], [2.807, 1.06, 16.604], [2.356, 4.412, 22.162], [6.794, 9.788, 16.411], [9.046, 0.913, 20.636], [4.202, 7.909, 18.533], [5.42, 2.595, 18.052], [6.556, 4.288, 18.212], [3.795, 0.913, 20.636], [5.164, 0.917, 22.11], [-0.039, 6.167, 20.154], [7.932, 2.664, 20.347], [5.164, 7.916, 22.112], [0.146, 9.54, 18.095], [-0.039, 9.666, 20.153], [1.44, 5.754, 16.079], [1.212, 9.304, 12.654], [6.461, 6.161, 21.738], [5.211, 9.666, 20.154], [6.592, 0.896, 18.362], [9.384, 4.528, 18.296], [7.606, 4.411, 22.161], [0.295, 2.702, 17.986], [6.356, 2.66, 14.262], [9.623, 4.173, 13.356], [3.996, 0.929, 18.476], [1.303, 7.195, 12.151], [9.316, 9.703, 16.561], [9.355, 2.526, 16.607], [5.884, 5.974, 14.72], [4.389, 5.888, 16.394], [4.228, 9.997, 16.36], [1.305, 7.966, 18.004]]}, "run_times": ["melt and quench of 2 cells with the learned potential PET-MAD, 64 runs (154 atoms): 1,990 to 5,156 s each on 4 vCPUs (AMD EPYC, Intel Xeon).", "r²SCAN relaxation, 127 runs (154 atoms): 94 to 569 s each on 16 vCPUs (AMD EPYC, Intel Xeon).", "HSE06 single point, 4 runs (154 atoms): 332 to 412 s each on 16 vCPUs (AMD EPYC)."]}